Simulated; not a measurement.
{"formula": "RbSr(BH4)3", "space_group": "Pna2_1", "property": "elastic stiffness", "method": {"name": "r²SCAN, from the stresses under small strains with the atoms relaxed, at 0 K", "program": "dft", "known_error": "In our tests of r²SCAN on semiconductors and insulators without moments, the bulk modulus was typically 6% from the measured one (167 crystals), and the shear modulus 4%, mostly too high (57)."}, "notes": ["The remaining notes are on the crystal's structure and ground state.", "The gap in r²SCAN is typically 20 to 30% too narrow, by our tests."], "caution": "Some of these results are doubtful; see the notes after them.", "structure": {"cell": {"a": 8.123, "b": 8.008, "c": 11.738}, "sites": [["Rb", "4a", 0.027, -0.0032, -0.052], ["Sr", "4a", 0.022, 0.4949, 0.2047], ["B", "4a", 0.0325, 0.5661, 0.4587], ["B", "4a", 0.1644, 0.1765, 0.6714], ["B", "4a", 0.3083, 0.6892, 0.7482], ["H", "4a", 0.062, 0.3468, 1.0139], ["H", "4a", 0.0211, 0.1989, 0.6452], ["H", "4a", 0.1359, 0.5023, 0.5204], ["H", "4a", 0.1035, 0.654, 0.3892], ["H", "4a", -0.0467, 0.4549, 0.4141], ["H", "4a", 0.0478, 0.1782, 0.2191], ["H", "4a", 0.2949, 0.791, 0.8256], ["H", "4a", 0.226, 0.7346, 0.6668], ["H", "4a", 0.2193, 0.2935, 0.726], ["H", "4a", 0.2524, 0.6582, 0.0852], ["H", "4a", 0.1702, 0.0503, 0.7293], ["H", "4a", 0.2336, 0.053, 0.2827]], "relaxed_in": "r²SCAN", "starting_structure": "a calculated one from the Materials Project"}, "values": {"bulk_modulus_GPa": null, "shear_modulus_GPa": null, "young_modulus_GPa": null, "poisson_ratio": null, "elastically_stable": null, "elastic_constants_GPa": null, "density_g_per_cm3": 1.89}, "ground_state": {"method": "r²SCAN", "program": "dft", "energy_above_hull_meV_per_atom": 0, "magnetic_order": "none"}, "notes_on_the_results": {"notes": ["A strain of about 1% moves atoms by up to 1.32 Å, and that cell ends about 4 meV per atom below the relaxed crystal. So the crystal is unstable, or only a small barrier keeps it from a lower structure, and there are no reliable elastic constants. Atoms of the site H9, counting that element's sites in the structure's order, move furthest, one of them roughly along [01−1], under the strain ε₃ = +1%, ε₆ = −1.5% (x along a and y in the plane of a and b).", "A linear fit to the stresses all the same gives, in GPa, C₁₁ = 19.6, C₁₂ = 12.1, C₁₃ = 10.2, C₂₂ = 28.5, C₂₃ = 11.6, C₃₃ = 30.4, C₄₄ = 6.7, C₅₅ = 6.5, C₆₆ = 5.4 (atoms relaxed under strains of about 1%, x along a and y in the plane of a and b). Hill's mean of those gives a bulk modulus of 15.9 GPa and a shear modulus of 6.5 GPa. These numbers may be far off, and don't count as results.", "That fit includes the lower structure's stress, so its numbers aren't this crystal's.", "The remaining notes are on the crystal's structure and ground state.", "The crystal's relaxation moved far from the starting structure."]}, "run_times": {"this_property": ["r²SCAN relaxation in a fixed cell for the elastic constants, 6 runs (68 atoms, 24 k-points): from 40 s (5 steps) to 92 s (11 steps) on 16 vCPUs (AMD EPYC), summing to 6.1 min."]}}